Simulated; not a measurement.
{"film": "amorphous InGaZnO₄", "atoms_in_a_cell": {"In": 24, "Ga": 24, "Zn": 24, "O": 96}, "method": "Plane-wave PAW calculations in our DFT code, on periodic amorphous cells of about 72 metal atoms, which a learned potential quenched and r²SCAN relaxed. The other methods are single points there, and the nuclei are at rest. DD-PBE0 has 1/ε∞ of exact exchange, and HISS is a double range-separated hybrid. DD-RSH-CAM has Thomas and Fermi's range here, counting the d shells, which isn't fitted to ε(q) as the published method's is. In the gaps that share is 0.276 and that range 1.28 Å⁻¹, while for ε∞ DD-PBE0's share is 1.11 over r²SCAN's ε∞ of the cell. The structures are from the one k-point (¼, ¼, ¼), and the levels and masses from a 2×2×2 mesh that includes Γ. Permittivities are by perturbation theory, with the field on a shifted 2×2×2 mesh. The middle of the smooth cutoff is at 540 eV, or 510 in the hybrids and 570 in TASK, and the ageing's trials were at 330.", "film's_making": "The film is modelled by 8 cubic, periodic and stoichiometric cells of 168 atoms, with no surface and no hydrogen of their own. A learned potential cooled each from a melt, at 10 K/ps from 1,900 to 700 K, at no pressure. r²SCAN relaxed the cells to zero pressure, though a cube keeps a shear stress of about 1 GPa, and aged them: it put a vacancy (neutral, and +2) or a proton at each O, or a hydride beside each metal atom, relaxed, undid that and relaxed again, and kept any form that was over 0.04 eV lower with no O–O or metal–metal bond. A wider search can still find lower ones. A sputtered or ALD film isn't made so, and its structure may differ.", "definitions": "The gap is from the highest filled level to the lowest empty one. The former is a localised tail state, so it isn't a Tauc gap. An edge's zero is the electrostatic potential within 0.5 Å of the O nuclei, less the free atom's, as a mean. It depends on the PAW datasets, so only changes between films in one method mean anything. Those aren't band offsets, since the zero moves with O's neighbours, as a core level does. The mass is the mean of three at the conduction band's minimum, with no carriers. The ions' part is harmonic and at fixed strain, and one soft mode can raise it greatly, so a film's is its cells' median. A metal atom is bonded to each O within 2.65 Å for In, 2.4 for Ga and 2.5 for Zn. The number of atoms that a state is spread over is the inverse of the sum of their shares' squares. Bragg strength is the mean of the three largest |⟨exp(ik·r)⟩|², and crystal-like atoms are counted by Steinhardt's q₆, each for the more ordered of the cations and the anions. A cell that passed 0.35 or 25% was dropped.", "known_errors": "In one cell of InGaZnO₄, Γ alone gave gaps within 0.05 eV (1.1%) of this mesh's in r²SCAN, TASK, HSE06, PBE0, DD-RSH-CAM and G₀W₀, and finer meshes raised r²SCAN's ε∞ by 0.4%. G₀W₀'s gap there, at Γ, was 21% wider from HSE06 than from r²SCAN. Before any ageing, eight cells of InGaZnO₄ that were three times as large had mean gaps at Γ 11 ± 4% narrower in r²SCAN and 7 ± 2% in HSE06 than eight of this size (with standard errors). So the gap isn't converged in size, probably since a larger cell holds a deeper tail state. In r²SCAN those cells were 1.3 ± 0.8% denser, and their mean bonds 0.1 to 0.2% longer. For ten cells drawn at random across the films, r²SCAN in VASP (at 600 eV, with its own PAW datasets) gave gaps at Γ 1.2 to 2.7% narrower than our DFT code's, and pressures of 0.8 to 1.1 GPa, which our DFT code's stiffnesses turn into 0.8 to 1.2% more volume. With harder datasets, at 750 eV and Γ alone, one of them had −0.6 GPa.", "lab_check": "Against measured films, r²SCAN's densities of InGaZnO₄, In₂O₃ and Ga₂O₃ were 2.3% off and the peaks of six bond lengths 0.9% (root mean squares), within our bars of 5 and 2%. Ten measured gaps, of eight compositions from In:Ga:Zn 1:0:1 to Ga₂O₃, were compared with the nearest of ours. On average HSE06's were 21% too narrow, which misses our bar of 15%, r²SCAN's 56%, TASK's 25% and those of G₀W₀ on r²SCAN 6%, while HISS's were 8% too wide, DD-PBE0's 9% and DD-RSH-CAM's 34%. A measured gap is an extrapolated onset, which leaves out the tail states that set these. HSE06's changes with composition were off by 18% of the measured changes (0.14 eV), within our bar of 50%. With no bar set, for InGaZnO₄ and Ga₂O₃ the root of DD-PBE0's ε∞ was 3 to 5% under the refractive index at 620 to 980 nm, and that ε∞ with the ions' part was 1 and 10% over the static permittivity. The masses and edges weren't checked.", "cell": 8, "structure_in_r²SCAN": {"cube's_side_Å": 12.9229, "positions_Å": ["In 3.794 0.454 0.685", "In 5.626 2.233 11.598", "In 4.093 7.196 12.517", "In 4.435 1.971 8.362", "In 12.600 0.430 10.501", "In 12.357 11.700 7.737", "In 7.647 7.483 11.002", "In 2.884 12.534 9.817", "In 11.435 2.397 3.863", "In 6.610 8.080 7.823", "In 1.006 1.590 7.729", "In 6.782 8.397 1.260", "In 12.418 11.870 4.551", "In 8.794 2.650 11.070", "In 1.730 2.426 11.979", "In 2.756 12.214 5.960", "In 9.165 3.902 1.948", "In 9.398 12.451 7.609", "In 10.852 2.845 8.172", "In 10.401 9.114 8.597", "In 10.313 9.182 11.945", "In 12.811 4.361 1.947", "In 10.742 5.377 11.405", "In 2.095 2.173 3.737", "Ga 6.987 5.024 0.218", "Ga 5.145 11.052 2.089", "Ga 6.472 12.911 9.765", "Ga 9.655 12.868 2.272", "Ga 0.851 5.433 12.188", "Ga 10.322 12.373 12.133", "Ga 3.360 4.167 1.200", "Ga 0.138 0.705 1.671", "Ga 12.684 7.501 9.586", "Ga 6.715 3.685 3.583", "Ga 12.730 10.794 0.274", "Ga 3.705 4.716 10.960", "Ga 4.048 8.414 2.984", "Ga 8.521 5.182 8.839", "Ga 2.967 7.009 8.917", "Ga 2.891 10.524 12.542", "Ga 9.668 7.112 0.969", "Ga 2.887 4.369 6.818", "Ga 8.585 8.338 5.635", "Ga 7.652 2.223 7.731", "Ga 11.205 1.949 0.058", "Ga 6.330 6.685 4.287", "Ga 1.776 6.945 1.840", "Ga 5.198 10.051 10.577", "Zn 1.314 9.362 4.182", "Zn 2.116 11.807 2.563", "Zn 4.150 9.890 7.678", "Zn 1.253 9.039 7.257", "Zn 5.061 0.616 4.349", "Zn 6.468 12.019 6.963", "Zn 8.117 10.642 10.166", "Zn 0.405 10.242 10.535", "Zn 9.258 3.954 5.639", "Zn 9.220 11.269 4.858", "Zn 6.044 10.216 5.058", "Zn 10.902 9.561 2.624", "Zn 3.403 7.369 5.920", "Zn 5.757 4.646 8.637", "Zn 11.594 8.949 5.666", "Zn 7.234 11.907 12.832", "Zn 10.945 6.234 6.826", "Zn 12.874 3.902 5.922", "Zn 8.162 1.307 4.776", "Zn 0.973 6.298 4.743", "Zn 3.834 5.020 3.834", "Zn 11.074 6.327 3.783", "Zn 6.602 1.093 1.868", "Zn 0.795 4.645 9.276", "O 0.081 1.301 12.505", "O 6.520 1.825 3.698", "O 8.512 8.347 0.074", "O 5.804 0.712 0.114", "O 9.689 2.954 0.121", "O 4.124 7.760 7.693", "O 11.904 8.994 10.354", "O 10.546 11.236 8.833", "O 10.855 7.179 12.459", "O 2.901 12.281 11.923", "O 8.688 8.759 7.453", "O 8.459 4.236 3.905", "O 6.443 10.447 0.995", "O 10.298 11.437 3.247", "O 3.216 5.843 2.185", "O 9.271 1.497 8.245", "O 7.806 2.730 6.026", "O 2.729 5.507 5.378", "O 2.939 0.604 7.859", "O 0.638 12.779 6.388", "O 4.113 10.866 9.358", "O 3.661 2.404 12.720", "O 9.584 1.464 3.381", "O 4.981 12.831 2.497", "O 12.204 5.695 5.457", "O 7.399 1.196 10.786", "O 6.403 11.408 11.025", "O 7.067 3.763 11.813", "O 8.977 6.003 10.422", "O 10.377 7.661 2.545", "O 2.042 0.895 1.928", "O 5.087 12.039 5.615", "O 12.789 3.559 8.068", "O 7.602 11.809 8.670", "O 3.651 3.285 2.807", "O 6.316 8.736 9.920", "O 11.051 2.947 5.869", "O 1.530 1.473 10.069", "O 10.850 11.741 6.040", "O 12.302 9.593 7.308", "O 1.744 3.010 6.330", "O 4.556 3.766 7.317", "O 1.178 9.926 12.312", "O 10.943 4.492 2.941", "O 12.274 9.742 4.085", "O 2.230 8.537 2.676", "O 12.075 2.342 1.697", "O 8.802 5.521 0.636", "O 4.696 8.144 1.319", "O 8.068 12.858 1.428", "O 9.027 11.181 11.911", "O 2.299 5.393 8.266", "O 6.898 3.812 1.687", "O 12.805 5.928 10.521", "O 7.484 3.615 8.920", "O 7.226 7.189 2.817", "O 6.263 1.011 7.957", "O 10.297 3.717 10.087", "O 4.589 7.427 4.418", "O 1.542 8.008 5.575", "O 1.872 4.308 10.961", "O 10.280 7.583 5.394", "O 3.781 6.506 10.486", "O 4.907 9.967 3.528", "O 1.438 8.074 9.007", "O 4.707 3.544 10.013", "O 3.412 11.091 1.306", "O 10.581 1.092 11.278", "O 10.857 0.179 0.865", "O 7.157 7.184 5.847", "O 12.043 0.905 8.511", "O 11.257 9.862 0.737", "O 5.685 4.944 4.354", "O 9.679 4.830 7.417", "O 0.360 11.781 1.653", "O 12.183 4.657 12.778", "O 11.985 11.617 11.650", "O 8.135 12.589 5.878", "O 0.367 6.279 2.818", "O 6.353 6.718 12.522", "O 0.845 11.721 9.446", "O 1.658 11.271 4.294", "O 3.245 0.973 4.848", "O 0.483 3.454 3.874", "O 1.576 4.005 0.660", "O 4.746 0.771 10.112", "O 11.320 7.195 8.410", "O 2.525 10.409 6.920", "O 5.932 9.865 6.977", "O 12.716 0.722 3.595", "O 1.818 6.854 12.898", "O 4.037 9.288 11.798", "O 9.065 8.962 10.271", "O 7.992 9.809 4.715", "O 6.898 6.202 8.712", "O 4.276 4.999 12.703"], "greatest_shear_stress_from_being_held_cubic_GPa": 1.3}, "network_in_r²SCAN": {"percent_of_atoms_by_their_number_of_bonds": {"In": {"4": 4, "5": 33, "6": 62}, "Ga": {"4": 79, "5": 21}, "Zn": {"3": 4, "4": 79, "5": 17}, "O": {"2": 1, "3": 50, "4": 49}}, "bonds'_quartiles_Å": {"In–O": [2.115, 2.169, 2.254], "Ga–O": [1.84, 1.857, 1.897], "Zn–O": [1.94, 1.981, 2.047]}, "percent_of_linked_polyhedra_that_share": {"a corner": 80, "an edge": 20, "a face": 0}, "radius_of_a_cell's_widest_void_to_the_nuclei_Å": 2.5, "Bragg_strength": 0.17, "percent_of_crystal-like_atoms": 0, "mean_Bader_charges_e": {"In": 1.95, "Ga": 1.94, "Zn": 1.31, "O": -1.3}}, "edge_states_in_HSE06": {"highest_filled": {"atoms_that_it_is_spread_over": 18, "percent_on": {"In": 3, "Ga": 1, "Zn": 12, "O": 84}}, "lowest_empty": {"atoms_that_it_is_spread_over": 148, "percent_on": {"In": 23, "Ga": 11, "Zn": 15, "O": 51}}}, "warnings_on_these_values": ["permittivities: soft_polar_mode"], "values": {"gap, in eV": {"r²SCAN": 1.45, "TASK": 2.4, "HSE06": 2.57, "HISS": 3.45, "DD-PBE0": 3.51, "DD-RSH-CAM": 4.27, "G₀W₀ on r²SCAN": 3.02}, "valence edge against a reference at the O atoms, in eV": {"r²SCAN": -10.2, "TASK": -10.69, "HSE06": -11.03, "HISS": -12.02, "DD-PBE0": -11.63, "DD-RSH-CAM": -12.41}, "conduction edge against a reference at the O atoms, in eV": {"r²SCAN": -8.75, "TASK": -8.28, "HSE06": -8.46, "HISS": -8.56, "DD-PBE0": -8.11, "DD-RSH-CAM": -8.14}, "electron's effective mass, in m₀": {"r²SCAN": 0.239, "TASK": 0.298, "HSE06": 0.265}, "optical permittivity ε∞": {"r²SCAN": 4.0, "DD-PBE0": 3.59}, "ions' part of the static permittivity": {"r²SCAN": 8.4}, "density, in g/cm³": {"r²SCAN": 5.8}, "mean In–O bond, in Å": {"r²SCAN": 2.189}, "mean Ga–O bond, in Å": {"r²SCAN": 1.877}, "mean Zn–O bond, in Å": {"r²SCAN": 2.003}, "mean number of bonds of In": {"r²SCAN": 5.58}, "mean number of bonds of Ga": {"r²SCAN": 4.21}, "mean number of bonds of Zn": {"r²SCAN": 4.12}, "mean number of bonds of O": {"r²SCAN": 3.48}}, "ageing_in_r²SCAN": {"trials": 372, "of_which_lowered_the_cell": 2, "lower_forms_taken": 2, "each_cell's_fall_in_energy_eV": [0.27], "like_trials_afterwards_at_random_sites": 24, "falls_of_over_0.04_eV_in_those": []}, "note_on_the_runs": "A run of the ageing, or of its test, holds dozens to hundreds of relaxations, of which only the longest gives the steps and atoms below. A figure in a warning there is one run's.", "run_times": ["anneals by molecular dynamics, and relaxations with a learned potential, and not DFT, 7 runs (168 atoms): 95 to 1,214 s each on one shared H100.", "r²SCAN relaxation of the atoms and the volume, in our DFT code, 2 runs (168 atoms): 11 to 16 s each on one H200.", "r²SCAN relaxations that age the cell, in our DFT code, 2 runs (167 to 169 atoms): 251 to 1,211 s each on one H200.", "permittivities by perturbation theory, in r²SCAN and then DD-PBE0, in our DFT code (168 atoms): 185 s on one H200.", "single points in r²SCAN, TASK, HSE06, HISS, DD-PBE0, DD-RSH-CAM, with the search for lower states, in our DFT code (168 atoms): 201 s on one H200.", "G₀W₀ on r²SCAN, in our DFT code (168 atoms): 36 s on one H200.", "effective masses by perturbation theory, in r²SCAN, TASK and HSE06, in our DFT code (168 atoms): 23 s on one H200.", "r²SCAN relaxations that test the cell's ageing, in our DFT code (167 atoms): 88 s on one H200."]}